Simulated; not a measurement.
{"formula": "AgInSe2", "space_group": "I-42d", "property": "barrier to an ion's migration", "of": {"ion": "Ag", "charge": 1, "mechanism": "vacancy", "path": "the easiest"}, "method": {"name": "r²SCAN+rVV10 in a supercell, on paths from nudged elastic bands in the learned potential PET-MAD", "program": "The DFT code, with UPET 0.3.1 and ASE 3.30 for the paths", "known_error": "For vacancies of singly charged cations in eleven crystals in our tests, plain r²SCAN missed measured barriers by 0.1 eV on average, and at worst by 0.3 eV."}, "notes": ["The barrier is the least energy, above the lowest form of one isolated vacancy, at which the hops that were found join into an endless path. The energy to make the vacancy, its binding to other defects, and zero-point motion are left out.", "The supercell has 64 atoms and repeats every 12.2 Å, with the crystal's lattice held. The vacancy is made by removing Ag⁺, against a uniform background charge, so no polaron goes with it.", "The potential's own figures, the neighbours at the saddle and the size corrections come from structures that the learned potential PET-MAD relaxed and DFT didn't. The potential was trained on r²SCAN, and has no notion of charge.", "Each energy has its own size correction, for the strain between the defect and its periodic copies, which the potential finds in a cell of 320 atoms.", "The search follows a limited number of forms and hops, and can miss a lower path.", "Fixed settings of the search for hops, unless a run says otherwise: BFGS relaxes the defect's forms to 0.015 eV/Å or for 150 steps, whichever comes first. Each hop is first relaxed halfway along, in up to 5 of the roomiest ways past the atoms in between. Only hops that may bear on a barrier, and a few more, get a band, by one of those ways. Another way gets one only if its middle lies below that band's top, so a lower way can be missed. A band starts with 5 to 9 images between its ends, and has springs of 1 eV/Å² and the improved tangent. FIRE moves it to 0.3 eV/Å or for 25 steps, and then, with its top image climbing and looser limits for the others, to 0.04 eV/Å or for 80 steps. A band that passes a resting place is split there. A top image that hasn't settled is then moved on its own, by BFGS. A hop is given up if its ends relax to other places, if over 0.12 eV/Å is left on its top image, or if an atom jumps over 2.2 Å between images. In a larger cell BFGS relaxes each form and saddle to 0.01 eV/Å or for 110 steps, with a saddle kept from moving along its unstable mode, or along its band if none is found. It counts as lost there if its fastest atom's distance to one of its 4 nearest neighbours changes by over 0.3 Å. Any band still running 120 minutes into the search is stopped, and so is any relaxation at 180 minutes.", "Fixed settings of the denser bands in PET-MAD: up to 12 hops that still have no saddle, and may decide the easiest path or the barrier that was asked for, get such bands from two starts, and keep the lower. Those have 7 to 35 images between their ends, whatever number the run has set, and springs of 5 eV/Å². FIRE moves them whole for up to 250 steps, and only then do their top images climb, by BFGS. They are given up 220 minutes into the search, and in this potential the search's other two limits on time are 180 minutes longer than usual.", "Fixed settings of DFT's correction of a hop: it takes up to 10 quasi-Newton steps, which start from the potential's force constants and move no atom over 0.2 Å. They end once the next is predicted to change the energy by under 0.02 eV, or 0.06 after the last that is allowed, and that change is added. A saddle whose first forces reach 0.15 eV/Å (rms) is also tested by a step off it, if any step is left.", "The remaining notes are on the crystal's structure and ground state.", "r²SCAN+rVV10 puts Cu's and Ag's filled d levels too high, so such a compound's gap is typically 0.6 to 1.1 eV too narrow, and can close."], "caution": "Some of these results are doubtful; see the notes after them.", "values": {"barrier_eV": 0.53, "path_crosses_the_crystal": "in all three directions", "hops_calculated_in_DFT": [{"between": "two Ag sites", "length_Å": 4.25, "direction": "along ⟨201⟩", "saddle_above_the_lowest_form_eV": 0.53}], "neighbours_of_the_moving_ion": {"at_the_limiting_saddle": "5 Se at 2.58 to 2.98 Å and 2 In at 3.26 Å", "nearest_other_atom_there": "Se at 3.91 Å", "nearest_Se_there_had_they_not_moved": "2.32 to 3.17 Å", "nearest_Se_when_it_is_on_its_lattice_site": "4 at 2.64 Å"}, "size_correction_in_the_barrier_eV": 0.0, "by_the_learned_potential_alone": {"barrier_eV": 0.55, "energies_along_the_limiting_hop_without_size_correction_eV": [0.0, 0.1, 0.29, 0.47, 0.55, 0.46, 0.26, 0.09, 0.0], "limiting_hop_bows_by_Å": 0.9}}, "structure": {"cell": {"a": 6.117, "c": 11.803}, "sites": [["Ag", "4a", 0, 0, 0], ["In", "4b", 0, 0, 0.5], ["Se", "8d", 0.2555, 0.25, 0.125]], "relaxed_in": "r²SCAN+rVV10", "starting_structure": "a measured one from the Crystallography Open Database"}, "ground_state": {"method": "r²SCAN+rVV10", "program": "dft", "energy_above_hull_meV_per_atom": 0, "magnetic_order": "none"}, "notes_on_the_results": {"notes": ["For the vacancy and the saddle, DFT's energy is that of a structure which the potential relaxed and DFT didn't, since DFT's forces on it were already small.", "On the potential's vacancy and saddle, r²SCAN+rVV10 found forces of 0.04 eV/Å (rms), for which the change from relaxing, under 0.02 eV, was only estimated.", "Of 2 candidate hops, the potential has a finished band for 1. Those with no finished band include one of 6.12 Å along a, whose roughly relaxed middle lies at 1.01 eV.", "In the supercell the potential has 0.55 eV for the saddle that limits its own easiest path, and on the same structures, with no atom moved, a second potential, PET-OMat, has 0.58 eV."]}, "run_times": {"this_property": ["The learned potential PET-MAD, relaxations and nudged elastic bands for a vacancy's hops, then single points of the smaller cell in PET-OMat (63 atoms, at least 1 path, minima and saddles relaxed again with 319 atoms): 2.0 min on 16 vCPUs (AMD EPYC).", "The learned potential PET-MAD, finite-difference Hessian to precondition DFT's steps, 2 runs (63 atoms): 42 to 43 s each on 4 vCPUs (Intel Xeon).", "r²SCAN+rVV10 single point, 2 runs (63 atoms, 4 k-points, charged cell): 27 to 28 s each on 16 vCPUs (AMD EPYC).", "Together these used 53 vCPU-minutes."]}}